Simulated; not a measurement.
{"formula": "UN", "space_group": "R-3m", "property": "relaxed structure and ground state", "method": {"name": "r²SCAN", "program": "VASP 6.6.1", "in_general": "The crystal is relaxed with density functional theory in VASP, a plane-wave PAW code, using r²SCAN, a meta-GGA functional, with spin. DFT starts from a learned potential's guess (PET-MAD or PET-OMat) where that lies near the starting structure, and from the starting structure too where the guess goes far. A few collinear magnetic orders are tried wherever a moment survives, and the relaxation keeps the starting symmetry unless such an order lowers it. All this is at 0 K, for perfectly ordered crystals, without zero-point energy, spin–orbit coupling, a Hubbard U or long-range dispersion forces. VASP gives the energies, forces and stresses, and our own optimiser moves the atoms and the cell, with the stress corrected for the finite cutoff.", "caveats": ["The moments on uranium are the spins alone, without the orbital moment, which opposes the spin and is usually as large or larger. The real moments on uranium, and their order, may be quite different, and in many such metals they vanish.", "Spin–orbit coupling, which is left out, splits the 5f bands of uranium, and DFT can miss strong correlation in them, so the real states at the Fermi level may be quite different.", "In our tests, r²SCAN's volumes for metals with moments on uranium ran from 4% too small to 7% too large."]}, "notes": ["The moments on uranium are the spins alone, without the orbital moment, which opposes the spin and is usually as large or larger. The real moments on uranium, and their order, may be quite different, and in many such metals they vanish.", "Uranium has no stable isotope, so this crystal is radioactive."], "caution": "Some of these results are doubtful; see the notes after them.", "values": {"volume_Å3_per_atom": 14.73, "density_g_per_cm3": 14.21, "formation_energy_eV_per_atom": -1.553, "cohesive_energy_eV_per_atom": 6.71, "band_gap_eV": 0.0, "magnetic_order": "antiferromagnetic", "net_spin_moment_μB_per_formula_unit": 0.0, "largest_atomic_spin_moment_μB": 1.53}, "structure": {"cell": {"a": 3.408, "c": 8.785}, "sites": [["U", "3a", 0, 0, 0], ["N", "3b", 0, 0, 0.5]], "relaxed_in": "r²SCAN", "starting_structure": "a measured one from the Crystallography Open Database", "before_relaxation": {"space_group": "Fm-3m", "cell": {"a": 4.89}, "sites": [["U", "4a", 0, 0, 0], ["N", "4b", 0.5, 0.5, 0.5]]}}, "measured": ["Measured at an unlisted temperature, in space group Fm-3m: a = 4.890 Å (Monatshefte für Chemie 110, 1109, 1979; COD 1537957). The relaxed volume is 0.8% larger. The relaxed crystal is less symmetric than the measured one: its cell's shape differs by strains of up to 3.4%."], "notes_on_the_results": {"notes": ["Relaxed UN: space group R-3m, 2 atoms in the primitive cell, 14.73 Å³ per atom, 14.21 g/cm³", "The crystal began in space group Fm-3m with 2 atoms in the primitive cell, and lost some of that symmetry.", "Neighbours: U has 6 N at 2.45 Å and 12 U (6 at 3.41 and 6 at 3.53 Å) [UN₆ octahedron]. N has 6 U at 2.45 Å.", "Formation energy: −1.553 eV per atom, from α-U (space group Cmcm) and N₂ molecules.", "Cohesive energy: 6.71 eV per atom, from free atoms. The elements' own are U 5.54, N 4.78. These all leave out spin–orbit coupling, which usually lowers a free atom's energy more than a bound one's, and so would probably lower the crystal's cohesive energy. U's measured enthalpy of sublimation is 5.5 eV (the OECD NEA's Chemical Thermodynamics). The method's error in an element's own can carry over to a compound's.", "A partly filled 5f shell has several states in r²SCAN, and a calculation can end in one that is up to 0.1 eV per atom above the lowest, with another gap and another ranking of the magnetic orders. In our tests, r²SCAN's volumes for metals with moments on uranium ran from 4% too small to 7% too large. An order of the 5f electrons can distort a crystal far more here than it really does: in our tests in r²SCAN it strained a cubic one by 3.5%, where at most 0.07% has been measured. In our tests against measurement, r²SCAN bound U₂N₃ too strongly, by 0.12 to 0.15 eV per atom, though it had UN right.", "Magnetism: antiferromagnetic, with no net moment. Spins are parallel out to 3.41 Å, and opposed in all of the U–U pairs at 3.53 Å and in all at 4.91 Å. The spins form alternating (001) layers, 2.9 Å apart. In the usual cubic axes of the undistorted crystal, they are (111) layers. The pairs that N bridges at over 140° are U–N–U at 4.91 Å (180°), all opposed. The moments within atomic spheres, whose radii are about 0.4 of each atom's shortest bond and so grow with it, are U ±1.53 μB.", "This is the lowest state found from seven collinear starts. On the structure relaxed from parallel spins, rougher runs with fewer k-points give the states these energies in meV per U, by the share of U–U pairs that are opposed: parallel, 0; this order (half at 3.45 Å and all at 4.88 Å), +14.5; 1/3 at 3.45 Å and 1/3 at 4.88 Å, +37; 1/4 at 3.45 Å and half at 4.88 Å, +49. With each relaxed and with the full k-points, this state lies 18.2 meV per U below parallel spins. The list leaves out further states, from +81 up.", "This order ends lower than in the list, after a relaxation that strains the crystal by up to 3.9%.", "Band gap (r²SCAN): none, so it is a metal. The density of states at the Fermi level, averaged over about 0.1 eV, is 0.58 per eV per atom. Spin–orbit coupling, which is left out, splits the 5f bands of uranium, and DFT can miss strong correlation in them, so the real states at the Fermi level may be quite different."], "on_the_method": {"caveats": ["An order of the 5f electrons can distort a crystal far more here than it really does: in our tests in r²SCAN it strained a cubic one by 3.5%, where at most 0.07% has been measured.", "In our tests against measurement, r²SCAN bound U₂N₃ too strongly, by 0.12 to 0.15 eV per atom, though it had UN right."]}}, "run_times": {"this_calculation": ["VASP, r²SCAN single point, 10 runs (light settings): from 32 s (2 atoms, 11×11×11 k-mesh) to 8.7 min (8 atoms, 432 k-points, spin-polarised) on 4 vCPUs (AMD EPYC), summing to 34 min.", "The learned potential PET-OMat, finite-difference Hessian to precondition DFT's relaxation, 4 runs: from 8 s (2 atoms) to 9 s (4 atoms) on 4 vCPUs (AMD EPYC), summing to 33 s.", "VASP, r²SCAN relaxation, 2 runs (2 atoms, spin-polarised): 2.6 min (12×12×12 k-mesh, 3 steps) and 4.3 min (16×16×16 k-mesh, 2 steps) on 4 vCPUs (AMD EPYC).", "VASP, r²SCAN relaxation, 2 runs (4 atoms, spin-polarised, 3 steps): 2.2 min (432 k-points) and 6.9 min (2,048 k-points) on 16 vCPUs.", "VASP, r²SCAN single point with band energies (4 atoms, 2,048 k-points, bands at 213 k-points, spin-polarised): 2.7 min on 16 vCPUs (AMD EPYC).", "Together these used 5.9 vCPU-hours."]}}